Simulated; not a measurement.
{"formula": "BaSbBr", "space_group": "P2_1/m", "property": "electric field gradients and quadrupole couplings", "method": {"name": "r²SCAN+rVV10", "program": "dft", "known_error": "These runs use's own PAW data, which differ from the ground state's."}, "notes": ["The gradients are for atoms at rest. Vzz is the tensor's principal value of largest size. A coupling is the size of eQVzz/h, for the isotope's tabulated quadrupole moment Q (Stone, IAEA, INDC(NDS)-0833, 2021).", "Spin–orbit coupling is left out, which can move the gradients at and beside Sb. In our tests it moved some heavy elements' by next to nothing, and Bi's in Bi₂Se₃ by over half.", "The remaining notes are on the crystal's structure and ground state.", "The ground state's two gaps alone don't show whether spin–orbit coupling has inverted the bands."], "caution": "Some of these results are doubtful; see the notes after them.", "structure": {"cell": {"a": 4.576, "b": 4.437, "c": 9.991, "beta": 91.29}, "sites": [["Ba", "2e", 0.2369, 0.25, 0.2785], ["Sb", "2e", 0.7094, 0.25, 0.004], ["Br", "2e", 0.2563, 0.25, 0.6182]], "relaxed_in": "r²SCAN+rVV10", "starting_structure": "a calculated one from the Alexandria database"}, "values": {"sites": {"Ba": {"Vzz_1e21_V_per_m2": -3.03, "asymmetry": 0.74, "isotope": "137Ba", "quadrupole_coupling_size_MHz": 17.3, "highest_NQR_line_MHz": 9.39}, "Sb": {"Vzz_1e21_V_per_m2": -51.0, "asymmetry": 0.18, "isotope": "121Sb", "quadrupole_coupling_size_MHz": 670, "highest_NQR_line_MHz": 200}, "Br": {"Vzz_1e21_V_per_m2": -4.25, "asymmetry": 0.32, "Vzz_axis": "along c (towards a neighbouring Ba)", "isotope": "79Br", "quadrupole_coupling_size_MHz": 31.7, "highest_NQR_line_MHz": 16.1}}}, "ground_state": {"method": "r²SCAN+rVV10", "program": "dft", "energy_above_hull_meV_per_atom": 0, "magnetic_order": "none"}, "notes_on_the_results": {"notes": ["By Löwdin's projections in the DFT code, Br's p orbital along the axis of Vzz holds 1.82 electrons, and the two across it 1.79 each on average. These counts move charge from anions to cations, so they compare only between sites with like neighbours, and to about 0.03 electron. In our tests an imbalance of under 0.2 electron followed the gradient poorly.", "At Ba and Sb, a coarser mesh of k-points may change the gradient by up to a quarter, or by 0.04 × 10²¹ V/m² where it is small.", "The remaining notes are on the crystal's structure and ground state.", "The ground state's bands, in r²SCAN+rVV10, touch or overlap only slightly, and that functional can close a real gap."]}, "run_times": {"this_property": ["r²SCAN+rVV10 single point with electric field gradients (6 atoms, 1,980 k-points): 2.0 min on 4 vCPUs (Intel Xeon).", "r²SCAN+rVV10 single point with electric field gradients on a coarser k-mesh as a check (6 atoms, 968 k-points): 43 s on 4 vCPUs (Intel Xeon).", "r²SCAN+rVV10 single point (6 atoms, 196 k-points): 31 s on 4 vCPUs (Intel Xeon).", "Together these used 13 vCPU-minutes."]}}